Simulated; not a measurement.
{"formula": "Sm2Co(SO4)2(TeO3)2", "space_group": "P-1", "property": "effective masses", "method": {"name": "r²SCAN+U without spin–orbit coupling or phonons, as the bare bands' conductivity masses, averaged over each edge's carriers at 300 K", "program": "Our DFT code and BoltzTraP2 26.3.1"}, "notes": ["A carrier's mass is the harmonic mean over directions.", "The distance to the next band is the least at one k-point, among the states within 0.1 eV of the edge.", "A density-of-states mass is that of one band with both spins which would hold as many carriers.", "Real 4f levels, which are left out, can lie within the gap, and then take the place of a band edge.", "The moments are held in their order, which a real crystal may have lost at 300 K. Another order, even of nearly the same energy, can halve or double a heavy mass.", "Values are capped at 50 mₑ. A heavier mass is only rough, and the interpolation's noise can make it far too light.", "These masses can depend strongly on the U, and with the same U two codes differed by a quarter in one of our tests. Real carriers in such a crystal may hop as small polarons, which are left out.", "Coordinates of k are in the reciprocal axes of the conventional cell.", "The remaining notes are on the crystal's structure and ground state.", "Sm is calculated as trivalent, with its 4f electrons held in the core, so their moment and levels are left out. Its PAW file is pslibrary's, regenerated with an added f projector that was set by agreement with VASP.", "Sm's empty 4f level may really lie below the conduction band, and narrow the gap.", "VASP's runs for spin–orbit coupling didn't start from the ground state's filling of the orbitals, and with a U they may have ended in others.", "In our tests on oxides, the gap in r²SCAN with a U missed measured ones by 0.5 eV on average, and was about as often too wide as too narrow.", "The ground state's values with spin–orbit coupling are our DFT code's without it, plus the changes that VASP finds in r²SCAN+U, since our DFT code can't add it with our PAW files that hold 4f electrons in the core.", "r²SCAN+U can choose the wrong magnetic order, or give one to a crystal that really has none."], "caution": "Some of these results are doubtful; see the notes after them.", "structure": {"cell": {"a": 5.333, "b": 7.908, "c": 8.184, "alpha": 64.69, "beta": 72.67, "gamma": 86.44}, "sites": [["Sm", "2i", 0.0861, 0.2503, 0.5179], ["Co", "1a", 0, 0, 0], ["Te", "2i", 0.4808, 0.7313, 0.1572], ["S", "2i", 0.2239, 0.7528, 0.7519], ["O", "2i", 0.0791, 0.5945, 0.7616], ["O", "2i", 0.1234, 0.778, 0.9273], ["O", "2i", 0.1789, 0.9213, 0.5875], ["O", "2i", 0.2524, 0.9234, 0.1646], ["O", "2i", 0.2535, 0.5655, 0.3926], ["O", "2i", 0.2798, 0.1913, 0.7556], ["O", "2i", 0.4928, 0.2752, 0.2827]], "relaxed_in": "r²SCAN+U (U = 2.3 eV on Co)", "starting_structure": "a calculated one from the Materials Project"}, "values": {"electron_mass_mₑ": 23, "electron_masses_by_direction_mₑ": {"at 2° from a": 9.6, "at 8° from the normal to the ac plane": "over 50", "at 18° from the normal to the ab plane": "over 50"}, "electron_density_of_states_mass_mₑ": 9.1, "effective_density_of_conduction_states_at_300_K_per_cm3": 6.9e+20, "conduction_bottom_at": "Γ", "distance_to_the_next_conduction_band_of_its_spin_eV": 0.3, "distance_to_the_conduction_bottom_of_the_other_spin_eV": 0.39, "hole_mass_mₑ": 14, "hole_masses_by_direction_mₑ": {"along a": 6.4, "at 15° from [01−1]": 20, "at 13° from [1−1−1]": "over 50"}, "hole_density_of_states_mass_mₑ": 7.1, "effective_density_of_valence_states_at_300_K_per_cm3": 4.8e+20, "valence_top_at": "zone-boundary point k = (0.5, 0, 0.5)", "distance_to_the_next_valence_band_of_its_spin_eV": 0.06, "distance_to_the_valence_top_of_the_other_spin_eV": 0.07}, "ground_state": {"method": "r²SCAN+U", "program": "our DFT code", "energy_above_hull_meV_per_atom": 0, "magnetic_order_without_4f_moments": "ferromagnetic", "kind_of_order_is_decided_in_this_method": false}, "notes_on_the_results": {"notes": ["Electrons, whose edge lies at Γ: 9.61 mₑ at 2° from a, 58 at 8° from the normal to the ac plane and 150 at 18° from the normal to the ab plane, with a harmonic mean of 23.5. Their density-of-states mass, that of one band with both spins which would hold as many carriers as all their valleys do, is 9.11 mₑ. At the edge's own wavevector, the next band of its spin lies 0.56 eV higher. Among the states within 0.1 eV of the edge, that vertical distance falls to about 0.30 eV. The other spin's edge lies about 0.39 eV higher.", "Holes, whose edge lies at the zone-boundary point k = (0.5, 0, 0.5): 6.40 mₑ along a, 20.4 at 15° from [01−1] and 100 at 13° from [1−1−1], with a harmonic mean of 14.0. Their density-of-states mass, that of one band with both spins which would hold as many carriers as all their valleys do, is 7.11 mₑ. At the edge's own wavevector, the next band of its spin lies 0.25 eV lower. Among the states within 0.1 eV of the edge, that vertical distance falls to about 0.06 eV. The other spin's edge lies about 0.07 eV lower.", "The remaining notes are on the crystal's structure and ground state.", "The magnetic order is undecided, since the lowest states are too close to rank with confidence.", "The gap depends on the order: in r²SCAN+U and on the same k-points, another state, with opposed spins and no net moment, has a gap that is 0.08 eV wider."], "on_the_method": {"known_error": "We have no test on magnets or on bands as narrow as its electrons' and holes', whose masses depend strongly on the functional and the U, and whose real carriers often hop as small polarons."}}, "run_times": {"this_property": ["Our DFT code, r²SCAN+U single point with band energies, 5 runs (21 atoms, 160 k-points, spin-polarised): from 26 s (bands at 1 k-point) to 78 s (bands at 304 k-points) on 16 vCPUs (AMD EPYC), summing to 4.9 min.", "BoltzTraP2, band interpolation and Boltzmann transport (21 atoms, 6 bands, 365 irreducible k-points): 4 s on 4 vCPUs (Intel Xeon).", "Together these used 79 vCPU-minutes."]}}